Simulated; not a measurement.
{"film": "amorphous In–Ga oxide (In:Ga = 2:1)", "defect": "one added H", "method": "Plane-wave PAW DFT in VASP 6.6.1, with the potentials In_d, Ga_d_GW, Zn, O and H, at 450 eV, in a periodic amorphous cell of about 72 metal atoms, made self-consistent at the one k-point (¼, ¼, ¼). Each run begins with a rough one in PBEsol, which in a charged cell gives a BRMIX warning, as it starts from neutral atoms. Every run is a single point at a structure that r²SCAN relaxed in our DFT code, in a cell that a learned potential had quenched. A defect's structure is a minimum from a search about one site. It needn't be the lowest there, nor its charge the stable one. The cell has one defect for about 100 O, and a uniform background cancels any charge. Its O are matched to the perfect film's by the least movement, which also names any vacant site, and a distance from the defect is from the nearest of that site and its H. The O K edge is the absorption of X-rays by one O's 1s electron, in the dipole approximation, as the mean of three polarisations. The cell is made self-consistent, without spin, with a whole 1s electron or half of one taken from that O and from the cell, in the meta-GGA r²SCAN or LAK. With that density held, the empty levels are found at four special k-points. A line's energy is its level, plus the cost in total energy of the whole hole in the same functional, plus one constant for each method, which puts crystalline ZnO's highest peak at 537.6 eV, the median of seven published spectra, which span 1.1 eV. Lines are Gaussians, 1 eV wide at half height, and there are no vibrations or excitations of a second electron. Everything is for 528 to 548 eV. The edge is where the cross-section first reaches 0.25 Mb, the mean energy is weighted by it, and a peak is a maximum that stands out by 3% of the highest. An initial-state shift is the depth of r²SCAN's 1s level with no hole, less the mean in the perfect cell. For that, the levels of the half of the atoms that lie furthest from the defect are aligned with the perfect cell's. The O is the hydroxyl's, or at a vacancy the one within 4 Å whose level the vacancy changes most, up or down. It's compared with the O at the same site of the perfect film. A film's spectrum would be the mean over all its O. The initial-state shifts aren't corrected for the charged defect's periodic images or background. In, Ga and Zn count as bonded to O within 2.65, 2.35 and 2.5 Å, and to H within 2.45, 2.2 and 2.25, and H to O within 1.3.", "film's_making": "The film is modelled by 8 cubic, periodic and stoichiometric cells of 180 atoms, with no surface and no hydrogen of their own. A learned potential cooled each from a melt, at 10 K/ps from 1,900 to 700 K, at no pressure. r²SCAN relaxed the cells to zero pressure, though a cube keeps a shear stress of about 1 GPa, and aged them: it put a vacancy (neutral, and +2) or a proton at each O, or a hydride beside each metal atom, relaxed, undid that and relaxed again, and kept any form that was over 0.04 eV lower with no O–O or metal–metal bond. A wider search can still find lower ones. A sputtered or ALD film isn't made so, and its structure may differ.", "known_errors": "At three sites in r²SCAN with a whole hole, a 3×3×3 mesh in place of the four k-points changed the cross-section by 1% on average, and moved the edge and peaks by at most 0.1 eV, though a faint peak can come or go. No larger cell was tried, and no second code has repeated a spectrum.", "lab_check": "Six measured peaks of crystalline β-Ga₂O₃, In₂O₃ and Mg(OH)₂ were compared with our nearest ones. On the scale that we had fixed beforehand, from the highest peaks of ZnO and MgO, r²SCAN's with a whole hole were 1.0 eV off on average, or 30% of the peaks' spacing, which misses our bar of 15%. That matched different peaks of MgO, so after seeing the spectra we set the scale here on ZnO alone. On it the miss is 0.5 eV (15%) with a whole hole in either functional, which is no fresh test. Half a hole does as well on the oxides, but gives no separate first peak in the hydroxide. The heights weren't checked, and we found no measured spectrum of a film like these or of a defect.", "series": "O K edges: added H atoms in amorphous In–Ga oxide (In:Ga = 2:1)", "cell": {"name": "cell 4, site 86", "atoms_with_no_defect": "In48 Ga24 O108", "side_Å": 13.19, "film's_density_g/cm³": 6.44}, "charge": "+1", "hydrogen_is": "a hydroxyl", "atoms_within_4_Å_of_the_defect_or_described_below,_by_their_numbers_in_this_cell,_xyz_in_Å": "H 180: 0.00 0.00 0.00; O 127: 0.87 0.35 -0.42; O 130: -1.02 -1.07 0.32; In 1: 0.75 -1.37 -1.71; Ga 57: 0.69 2.07 -1.10; Ga 65: -1.24 -1.13 2.12; O 79: -0.97 2.63 -0.50; In 45: 0.51 1.89 2.29; O 161: 0.05 -0.09 3.11; In 40: -2.23 -1.92 -1.21; O 121: -0.96 -1.01 -2.87; O 86: 1.53 2.85 0.62; O 97: 2.31 -2.42 -0.88; O 114: -3.36 0.97 0.02; O 83: 2.51 0.96 2.38; O 93: -0.12 2.14 -2.96; O 148: -0.36 -3.41 -1.36; O 81: -1.52 2.30 2.48; O 107: 1.89 -0.54 -3.19; O 113: 1.65 -2.72 2.00; In 7: 2.12 -0.97 3.06; O 95: 2.32 2.52 -1.96; In 32: -2.72 2.84 0.66", "O": "atom 127", "is": "a hydroxyl's O", "neighbours_(and_how_many_O_each_metal_has)": "Ga at 1.86 Å (5 O), In at 2.16 Å (5 O); H at 1.026 Å", "from_the_defect_Å": 1.03, "in_the_perfect_film": "Ga at 1.84 Å (5 O), In at 2.10 Å (5 O), In at 2.52 Å (7 O), In at 2.57 Å (6 O)", "moved_from_there_Å": 0.58, "initial-state_shift_in_r²SCAN_eV": 0.54, "of_which_the_change_from_the_perfect_film_eV": 0.88, "absorption_in_the_perfect_film": {"cross-section_in_Mb_at_every_0.5_eV_from_528_eV": {"r²SCAN, whole hole": "0.00 0.00 0.00 0.00 0.01 0.04 0.12 0.29 0.58 0.93 1.08 0.88 0.63 0.48 0.47 0.50 0.54 0.65 0.79 0.88 0.82 0.71 0.63 0.57 0.49 0.44 0.47 0.52 0.51 0.45 0.39 0.34 0.33 0.35 0.37 0.37 0.35 0.35 0.38 0.41 0.41", "r²SCAN, half a hole": "0.00 0.00 0.00 0.01 0.03 0.08 0.16 0.31 0.55 0.90 1.14 0.98 0.72 0.62 0.60 0.59 0.61 0.66 0.82 0.99 0.99 0.90 0.83 0.69 0.57 0.56 0.64 0.68 0.65 0.56 0.46 0.41 0.41 0.42 0.42 0.41 0.40 0.42 0.44 0.45 0.45", "LAK, whole hole": "0.00 0.00 0.00 0.00 0.01 0.05 0.13 0.30 0.60 0.94 1.06 0.85 0.60 0.48 0.48 0.48 0.50 0.61 0.75 0.86 0.79 0.68 0.61 0.55 0.48 0.43 0.45 0.51 0.51 0.46 0.40 0.34 0.33 0.35 0.37 0.36 0.34 0.34 0.37 0.39 0.39"}, "peaks_in_eV_(and_Mb)": {"r²SCAN, whole hole": "532.9 (1.08), 537.5 (0.89), 541.6 (0.53)", "r²SCAN, half a hole": "533.0 (1.14), 537.7 (1.01), 541.5 (0.68)", "LAK, whole hole": "532.9 (1.06), 537.5 (0.86), 541.7 (0.52), 545.2 (0.37)"}, "edge_eV": {"r²SCAN, whole hole": 531.42, "r²SCAN, half a hole": 531.33, "LAK, whole hole": 531.39}, "mean_energy_eV": {"r²SCAN, whole hole": 538.48, "r²SCAN, half a hole": 538.62, "LAK, whole hole": 538.46}}, "absorption_with_the_defect": {"cross-section_in_Mb_at_every_0.5_eV_from_528_eV": {"r²SCAN, whole hole": "0.00 0.00 0.00 0.00 0.00 0.00 0.00 0.01 0.02 0.08 0.19 0.33 0.49 0.63 0.70 0.64 0.55 0.69 0.85 0.85 0.87 1.10 1.48 1.52 1.18 0.93 0.82 0.64 0.50 0.47 0.47 0.45 0.40 0.38 0.38 0.38 0.36 0.32 0.30 0.30 0.30", "r²SCAN, half a hole": "0.00 0.00 0.00 0.00 0.00 0.00 0.00 0.02 0.05 0.12 0.20 0.30 0.41 0.53 0.57 0.50 0.55 0.73 0.81 0.76 0.72 0.85 1.10 1.25 1.22 1.17 1.19 1.11 0.94 0.84 0.79 0.67 0.58 0.54 0.54 0.55 0.49 0.43 0.40 0.37 0.35", "LAK, whole hole": "0.00 0.00 0.00 0.00 0.00 0.00 0.00 0.00 0.02 0.07 0.17 0.31 0.47 0.62 0.70 0.67 0.58 0.69 0.84 0.81 0.83 1.05 1.44 1.50 1.15 0.91 0.81 0.65 0.50 0.45 0.46 0.45 0.41 0.38 0.38 0.38 0.37 0.33 0.29 0.29 0.29"}, "peaks_in_eV_(and_Mb)": {"r²SCAN, whole hole": "535.0 (0.70), 539.3 (1.57)", "r²SCAN, half a hole": "534.9 (0.57), 537.0 (0.81), 539.6 (1.25)", "LAK, whole hole": "535.1 (0.71), 539.3 (1.54)"}, "edge_eV": {"r²SCAN, whole hole": 533.23, "r²SCAN, half a hole": 533.28, "LAK, whole hole": 533.31}, "mean_energy_eV": {"r²SCAN, whole hole": 539.62, "r²SCAN, half a hole": 540.31, "LAK, whole hole": 539.64}}, "change_from_the_perfect_film_eV": {"edge": {"r²SCAN, whole hole": 1.82, "r²SCAN, half a hole": 1.95, "LAK, whole hole": 1.92}, "mean energy": {"r²SCAN, whole hole": 1.14, "r²SCAN, half a hole": 1.69, "LAK, whole hole": 1.19}}, "run_times": ["r²SCAN ground state, with core levels and field gradients, in VASP, 2 runs (180 to 181 atoms): 1,036 to 1,107 s each on 16 vCPUs (AMD EPYC).", "r²SCAN single point with a core hole, and its absorption at that density, in VASP, 2 runs (180 to 181 atoms): 2,453 to 2,764 s each on 16 vCPUs (AMD EPYC).", "r²SCAN single point with half a core hole, and its absorption at that density, in VASP, 2 runs (180 to 181 atoms): 2,540 to 2,831 s each on 16 vCPUs (AMD EPYC).", "LAK single point with a core hole, and its absorption at that density, in VASP, 2 runs (180 to 181 atoms): 2,019 to 2,085 s each on 16 vCPUs (AMD EPYC, Intel Xeon).", "LAK ground state, with core levels and field gradients, in VASP, 2 runs (180 to 181 atoms): 679 to 707 s each on 16 vCPUs (AMD EPYC, Intel Xeon)."]}